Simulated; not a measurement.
{"formula": "CeOsSi", "space_group": "P4/nmm", "property": "altermagnetism and spin splitting", "method": {"name": "r²SCAN", "program": "dft", "known_error": "Its classing of a given order agreed with a second analysis for all 137 antiferromagnets in our tests, so it is as sure as the calculated order and structure."}, "notes": ["The values leave out spin–orbit coupling.", "The remaining notes are on the crystal's structure and ground state.", "A real form can lie above another if it is made at high pressure or temperature. DFT can also misrank two forms, as r²SCAN puts rutile above anatase, and hcp Co above bcc.", "r²SCAN leaves the 4f electron of trivalent Ce at the Fermi level, which can make an insulator a metal. A partly filled 4f shell has several states in r²SCAN, and a calculation can end in one that is up to 0.1 eV per atom above the lowest.", "r²SCAN can give a metal moments that are too large, or that the real one lacks, and can choose the wrong order."], "caution": "The crystal's structure or ground state is in some doubt; see the notes after the results.", "values": {"is_altermagnet": false, "largest_spin_moment_within_a_sphere_μB": 0.81}, "structure": {"origin_choice": 2, "cell": {"a": 4.215, "c": 6.901}, "sites": [["Ce", "2c", 0.25, 0.25, 0.3181], ["Os", "2a", 0.75, 0.25, 0], ["Si", "2c", 0.25, 0.25, 0.8224]], "relaxed_in": "r²SCAN", "starting_structure": "a measured one from the Crystallography Open Database"}, "ground_state": {"method": "r²SCAN", "program": "dft", "energy_above_hull_meV_per_atom": 19, "magnetic_order": "antiferromagnetic", "kind_of_order_is_decided_in_this_method": false}, "notes_on_the_results": {"notes": ["In the calculated order, spins are parallel out to 4.22 Å, and opposed in all of the Ce–Ce pairs at 5.31 Å and in none at 5.96 Å. The real crystal's pattern can be another.", "It isn't an altermagnet, since a translation takes one spin's atoms to the other's, which makes the two spins' bands the same at every k-point. None of the orders that were searched is one.", "The remaining notes are on the crystal's structure and ground state.", "The crystal lies 19 meV per atom above another structure of this formula, one from Alexandria in space group Pnma.", "The magnetic order is undecided, since the lowest states are too close to rank with confidence."]}}